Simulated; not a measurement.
{"formula": "CsK2BiCl6", "space_group": "C2/c", "property": "Bader charges", "method": {"name": "r²SCAN+rVV10, with Bader's analysis of the density", "program": "our DFT code", "known_error": "In our tests on over 100 crystals, our DFT code's and VASP's mean charges of an element differed by 0.01 e in the median, and by about 0.3 e at most, in perchlorates, where our DFT code's match a calculation with all the electrons."}, "notes": ["A Bader charge is not an oxidation state: in a salt it's usually smaller, and in an alloy it also counts how the atoms share the space.", "Our own script averages the atoms' charges, and gives any maximum of the density on a bond between two like atoms of a non-metal or metalloid to those atoms.", "The values leave out spin–orbit coupling.", "The remaining notes are on the crystal's structure and ground state.", "Without spin–orbit coupling, the gap in r²SCAN+rVV10 of a compound of Pb, Bi or Po can be far wider than the real one, as it is in PbTe and Bi₂Te₃.", "With spin–orbit coupling a gap in r²SCAN+rVV10 is usually too narrow, so it needn't be nearer the real one than the gap without."], "caution": "The crystal's structure or ground state is in some doubt; see the notes after the results.", "structure": {"cell": {"a": 25.567, "b": 7.695, "c": 12.699, "beta": 99.02}, "sites": [["Cs", "8f", 0.0513, 0.2298, 0.9293], ["K", "8f", 0.1584, 0.1863, 0.6418], ["K", "8f", 0.1609, 0.3203, 0.2988], ["Bi", "4c", 0.25, 0.25, 0], ["Bi", "4e", 0, 0.2829, 0.25], ["Cl", "8f", 0.0596, 0.2631, 0.443], ["Cl", "8f", 0.066, 0.0414, 0.186], ["Cl", "8f", 0.065, 0.4619, 0.6971], ["Cl", "8f", 0.1738, 0.0173, 0.9264], ["Cl", "8f", 0.1707, 0.4687, 0.0261], ["Cl", "8f", 0.2496, 0.3885, 0.8004]], "relaxed_in": "r²SCAN+rVV10", "starting_structure": "a measured one from the Crystallography Open Database"}, "values": {"mean_charges_e": {"Cs": 0.87, "K": 0.87, "Bi": 1.75, "Cl": -0.73}, "mean_basin_volumes_Å3": {"Cs": 37.6, "K": 21.6, "Bi": 19.9, "Cl": 34.0}}, "ground_state": {"method": "r²SCAN+rVV10", "program": "our DFT code", "energy_above_hull_meV_per_atom": 0, "magnetic_order": "none"}, "notes_on_the_results": {"notes": ["The remaining notes are on the crystal's structure and ground state.", "The ground state's band edges weren't searched for again with spin–orbit coupling, so its gap with that may be too wide."]}, "run_times": {"this_property": ["Our DFT code, r²SCAN+rVV10 single point with Bader charges (40 atoms, 36 k-points): 41 s on 16 vCPUs (AMD EPYC)."]}}